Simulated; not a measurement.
{"formula": "Sc2MgIr", "space_group": "P4/mmm", "property": "plasma frequency and Fermi velocity", "method": {"name": "r²SCAN", "program": "The DFT code and BoltzTraP2 26.3.1", "known_error": "In our tests on 28 metals, its plasma frequencies missed the measured ones by 13% in the median and were mostly too high, most of all in the magnets Fe and FeSn, at 1.7 and 2.6 times the measured."}, "notes": ["BoltzTraP2 interpolated the bands from 594 irreducible k-points. The sums over the Fermi surface are at 300 K, without spin–orbit coupling. The plasma frequency is Drude's, unscreened. All electrons are taken to have one mean free path λ, which isn't calculated. Correlations that make electrons heavier are left out."], "structure": {"cell": {"a": 3.283, "c": 7.384}, "sites": [["Sc", "2g", 0, 0, 0.2906], ["Mg", "1c", 0.5, 0.5, 0], ["Ir", "1d", 0.5, 0.5, 0.5]], "relaxed_in": "r²SCAN", "starting_structure": "a calculated one from the Alexandria database"}, "values": {"plasma_frequency_eV": 3.83, "rms_fermi_velocity_1e5_m_per_s": 4.16, "resistivity_times_mean_free_path_1e-16_ohm_m2": 14.7, "lowest_plasma_frequency_eV": 2.76, "highest_plasma_frequency_eV": 4.27, "resistivity_times_mean_free_path_along_best_axis_1e-16_ohm_m2": 12.5, "resistivity_times_mean_free_path_along_worst_axis_1e-16_ohm_m2": 22.7}, "ground_state": {"method": "r²SCAN", "program": "dft", "energy_above_hull_meV_per_atom": 51, "magnetic_order": "none"}, "notes_on_the_results": {"notes": ["The plasma frequency is 4.27 eV in the ab plane and 2.76 along c, with a root mean square of 3.83. On their own k-mesh, these sums have 0.64 states per eV and atom at the Fermi level.", "The resistivity times λ is 12.5 × 10⁻¹⁶ Ω m² in the ab plane and 22.7 along c, with a harmonic mean of 14.7."]}, "run_times": {"this_property": ["r²SCAN single point with band energies, 5 runs (4 atoms, 576 k-points): from 9 s (bands at 105 k-points) to 18 s (bands at 594 k-points) on 4 vCPUs (AMD EPYC), summing to 68 s.", "BoltzTraP2, band interpolation and Boltzmann transport, 3 runs (4 atoms, 4 bands): from 7 s (105 irreducible k-points) to 8 s (594 irreducible k-points) on 4 vCPUs (Intel Xeon), summing to 22 s.", "Together these used 6.0 vCPU-minutes."]}}